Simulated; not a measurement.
{"material": "amorphous Ge₄₆In₆Se₄₈", "nominal_atomic_percent": {"Ge": 46.0, "In": 6.0, "Se": 48.0}, "how_its_cells_were_made": "A learned potential (a NEP) cooled 6 melts of about 100 atoms (starting temperature 1200 K) at 0.7 K/ps, under 0.3 GPa, and another, PET-MAD, annealed them. VASP, in r²SCAN+rVV10 without spin, then relaxed each glass's atoms and volume at 0 K. The melts were cooled under a load, which was chosen to bring six trial glasses near their measured densities. So fast a quench leaves more disorder than a real glass has, and the composition may really crystallise or unmix.", "cell": "Number 3 of 6. One cell's values scatter about the glass's.", "atoms_in_the_cell": {"Ge": 46, "In": 6, "Se": 48}, "structure": {"method": "A learned potential's quench, last relaxed in r²SCAN+rVV10 by our DFT code.", "cubic_cell_side_angstrom": 13.736, "positions_angstrom": {"Ge": [[6.53, 5.73, 9.28], [6.91, 9.48, 3.53], [10.29, 12.31, 9.41], [1.75, 6.28, 2.66], [13.08, 9.85, 3.15], [2.71, 12.82, 3.44], [3.03, 8.18, 5.43], [8.18, 12.22, 6.02], [0.44, 3.32, 0.27], [11.69, 6.81, 1.28], [1.7, 8.93, 9.33], [11.96, 11.59, 1.75], [12.81, 12.25, 9.87], [11.55, 4.68, 2.48], [11.54, 11.42, 13.03], [10.24, 9.33, 7.83], [7.3, 1.96, 13.14], [11.13, 9.1, 11.87], [2.26, 0.66, 5.37], [10.59, 2.8, 1.06], [0.08, 7.94, 1.8], [6.2, 7.24, 2.69], [6.9, 4.66, 5.41], [5.25, 7.48, 6.55], [9.44, 9.61, 3.35], [10.63, 5.07, 10.05], [1.45, 13.57, 1.45], [0.29, 0.84, 6.9], [7.87, 12.89, 10.38], [3.34, 1.24, 12.45], [4.87, 3.6, 6.79], [4.34, 10.07, 0.54], [13.48, 2.44, 8.68], [5.42, 12.36, 11.24], [6.22, 3.34, 10.19], [13.06, 13.19, 12.17], [5.27, 12.68, 4.01], [7.46, 0.25, 1.33], [9.61, 8.08, 1.44], [4.02, 8.72, 10.57], [2.54, 4.56, 10.67], [10.13, 2.75, 11.07], [11.32, 1.27, 12.79], [1.52, 10.74, 4.13], [7.55, 2.38, 4.21], [7.93, 1.62, 10.75]], "In": [[0.37, 6.79, 12.34], [10.53, 2.44, 6.64], [10.35, 6.33, 6.51], [7.05, 7.2, 12.82], [4.29, 11.48, 7.8], [1.53, 4.73, 6.32]], "Se": [[9.76, 13.11, 12.9], [3.29, 12.27, 10.07], [2.12, 5.05, 13.28], [4.36, 13.69, 6.29], [13.38, 9.9, 10.26], [2.49, 1.99, 1.08], [5.3, 3.26, 12.53], [9.84, 11.88, 2.82], [5.12, 5.46, 3.84], [9.39, 1.49, 2.74], [8.17, 1.15, 6.22], [8.93, 3.81, 13.41], [4.89, 7.52, 0.71], [10.58, 11.61, 6.98], [3.0, 9.07, 3.15], [4.93, 6.5, 11.11], [9.51, 9.95, 10.04], [11.33, 1.4, 9.09], [6.38, 10.95, 1.74], [12.31, 1.1, 5.31], [0.97, 6.55, 9.85], [8.53, 8.21, 6.64], [3.04, 2.98, 5.02], [0.92, 6.89, 5.02], [5.64, 9.97, 12.0], [8.47, 6.33, 10.73], [10.31, 4.58, 4.54], [0.64, 2.78, 10.79], [4.72, 2.13, 8.7], [4.91, 13.28, 13.45], [11.39, 8.94, 4.61], [1.54, 12.68, 12.96], [0.16, 4.12, 2.73], [12.92, 0.06, 2.13], [9.25, 4.39, 7.97], [12.02, 7.79, 7.89], [11.82, 5.73, 12.9], [0.7, 9.05, 13.52], [5.29, 9.06, 8.51], [6.97, 12.2, 8.15], [8.09, 6.18, 1.64], [3.61, 5.48, 7.72], [5.73, 1.33, 2.94], [5.79, 10.02, 5.49], [0.45, 12.47, 7.91], [8.78, 9.22, 13.27], [12.99, 4.42, 7.46], [1.95, 10.12, 6.47]]}}, "density": {"method": "The volume that VASP's r²SCAN+rVV10 gave after the learned potential's quench.", "known_error": "It was about 4% under the measured density in 32 chalcogenide glasses and films.", "g_per_cm3": 5.01}, "thermal_conductivity": {"method": "Calculated by the harmonic theory of Allen and Feldman, in r²SCAN+rVV10 without spin, by our plane-wave PAW DFT code. That relaxed the cell's atoms again at its volume, to 0.003 eV/Å, and found its force constants by perturbation theory, at 300 eV and Γ. They were interpolated to 4×4×4 wavevectors, with the long-ranged forces of the Born charges. A mode's diffusivity sums its couplings to the others by the heat flux, and we gave that sum's delta function a Gaussian's standard deviation of 0.43 meV, which is four spacings of the lower half of the modes. The modes have Bose–Einstein statistics, and the structure is frozen at every temperature. Anharmonicity, the long free paths of sound waves, any electrons' heat and a film's interfaces are left out.", "known_error": "It usually reads low, and it failed its check on changes. For about 35 chalcogenide glasses and films at room temperature, it gave a median of about 0.75 of the measured value, and 0.6 to 1.15 for eight in ten. Most bulk selenides read about 0.7, as did Ge₂Sb₂Te₅, the best-measured film, while one laboratory's films and two Te-rich glasses mostly read high. It followed the changes among bulk Ge–Ga–Se glasses, but among like tellurides it did worse than assuming none. Other temperatures are unchecked, and many such glasses soften or crystallise below 600 K.", "at_300_k_w_per_m_k": 0.235, "along_x_y_and_z_at_300_k_w_per_m_k": [0.217, 0.231, 0.258], "by_temperature_w_per_m_k": {"100 K": 0.207, "150 K": 0.223, "200 K": 0.23, "250 K": 0.233, "300 K": 0.235, "400 K": 0.237, "500 K": 0.238, "600 K": 0.239}}, "dielectric_response": {"method": "Perturbation theory in r²SCAN+rVV10 by our DFT code, on one shifted k-point, with the ions' part from the harmonic modes at Γ. One soft mode can dominate that part in a cell.", "known_error": "These weren't checked against measurements, and defect levels in a quenched cell's gap can inflate them. In 99 chalcogenide cells the electronic constant was a median 6% above that of a method in VASP, and the static one 9%. In this cell, the program warned that the k-points may be too few for this response.", "electronic_dielectric_constant": 12.5, "static_dielectric_constant": 25.6, "mean_born_charges_e": {"Ge": 1.8, "In": 3.39, "Se": -2.15}}, "run_times": ["r²SCAN+rVV10 relaxation, perturbation theory with a field and Allen–Feldman sums in our DFT code (100 atoms): 853 s on 16 vCPUs (AMD EPYC)."]}